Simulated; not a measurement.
{"formula": "RbK2TlBr6", "space_group": "R3", "property": "refractive index and optical absorption", "method": {"name": "r²SCAN+rVV10 by independent particles, moved to HSE06's gap, without excitons, local fields, phonons or spin–orbit coupling", "program": "dft", "known_error": "In our tests on 54 crystals with direct gaps over 1.2 eV, it missed the refractive index measured below the gap by 3% on average, while Abbe numbers were about a quarter too high, and absorption near the edge was often only half the measured."}, "notes": ["If p, d or f levels of Tl form a band edge, spin–orbit coupling mixes them, which can brighten a weak or forbidden transition, though not one that parity forbids.", "The onsets share the error of HSE06's gap. In our tests on 150 semiconductors to which it gave 1 to 4 eV, HSE06 missed the measured gap by 0.3 eV on average, and was up to about 1 eV too narrow in ionic ones.", "The remaining notes are on the crystal's structure and ground state.", "The gap of a halide in r²SCAN+rVV10 is typically 25 to 35% too narrow, by our tests."], "caution": "Some of these results are doubtful; see the notes after them.", "structure": {"cell": {"a": 8.068, "c": 20.17}, "sites": [["Rb", "3a", 0, 0, 0], ["K", "3a", 0, 0, 0.2065], ["K", "3a", 0, 0, 0.7217], ["Tl", "3a", 0, 0, 0.5123], ["Br", "9b", 0.0045, 0.7302, 0.5966], ["Br", "9b", 0.0675, 0.3626, 0.104]], "relaxed_in": "r²SCAN+rVV10", "starting_structure": "a calculated one from the Alexandria database"}, "values": {"refractive_index_at_long_wavelengths": 1.78, "electronic_permittivity": 3.18, "refractive_index_at_589_nm": 1.87, "birefringence_at_long_wavelengths": 0.0, "birefringence_at_589_nm": 0.008, "abbe_number": 9.8, "onset_of_direct_absorption_at_1_per_μm_eV": 2.99, "onset_above_band_gap_eV": 0.07, "onset_of_direct_absorption_at_10_per_μm_eV": 3.15, "direct_absorption_at_589_nm_per_μm": 0, "efficiency_of_an_ideal_solar_cell_0.5_μm_thick_by_direct_absorption_percent": 4.4}, "ground_state": {"method": "r²SCAN+rVV10", "program": "dft", "energy_above_hull_meV_per_atom": 45, "magnetic_order": "none"}, "notes_on_the_results": {"notes": ["Every transition is moved up by 0.69 eV, which makes the least direct gap 2.99 eV, as in HSE06. The band gap in HSE06 is 2.92 eV, and without phonons nothing is absorbed between the two.", "The transition across r²SCAN+rVV10's least direct gap, at Γ, is weak: its Kane energy 2|p|²/m is 0.81 eV, as a mean over polarisations (0.00 across c and 2.4 along c). The first transition at that point whose mean Kane energy is 1 eV or more lies 1.82 eV higher.", "The polarisations' onsets lie close together: their spread, from where one reaches 1 per μm to where all do, is 0.07 eV.", "Up to 10 eV, the mean ε₂, smoothed by 0.1 eV, has peaks of 2.1 at 3.4 eV, 8.4 at 5.0 eV, 5.3 at 8.0 eV and 3.1 at 9.3 eV.", "Sunlight (AM1.5G) offers 2.3 mA/cm² above the band gap of 2.92 eV, of which a film 500 nm thick on a mirror, with no reflection at its front, absorbs 1.8 by direct transitions. With only the radiative loss of a perfect absorber with that gap, a film's efficiency would be 4.4%.", "Spin–orbit coupling, which is left out, narrows the least direct gap by 0.12 eV, and may move the onsets by as much."]}, "run_times": {"this_property": ["HSE06 single point with band energies (10 atoms, 3×3×3 k-mesh, bands at 4 k-points): 35 s on 16 vCPUs (Intel Xeon).", "r²SCAN+rVV10 single point with independent-particle optics (10 atoms, 4×4×4 k-mesh, 105 bands, k·p interpolation between the k-points): 48 s on 4 vCPUs (AMD EPYC).", "r²SCAN+rVV10 single point with independent-particle optics (10 atoms, 4×4×4 k-mesh, 1 k-point for the optics, 22 empty bands): 37 s on 4 vCPUs (Intel Xeon).", "Together these used 15 vCPU-minutes."]}}